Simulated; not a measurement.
{"formula": "CdInPSe", "space_group": "R3m", "property": "Pockels effect", "method": {"name": "r²SCAN perturbation theory for χ⁽²⁾, the Raman tensors and the Born charges, and r²SCAN+rVV10 finite displacements for the vibrations at Γ, in a clamped cell at 0 K and at low optical frequency", "program": "The DFT code, with our own scripts for combining those by Veithen, Gonze and Ghosez's formula", "known_error": "In our tests on three crystals whose gaps in r²SCAN are under 1.5 eV, CdSe's r was 0.9 times the measured one, GaAs's 1.4 times, and CuCl's had the wrong sign."}, "notes": ["r is in Voigt's notation, with x along a and z along c. Symmetry gives the entries that aren't listed, and all change sign in the inverted crystal.", "Each largest value is over all polarisations of the light and directions of the field. The field's sense, which isn't given, is the one that makes r positive, and its parts' signs follow that.", "A field E changes the refractive index n by −n³rE/2."], "caution": "The crystal's structure or ground state is in some doubt; see the notes after the results.", "structure": {"cell": {"a": 4.211, "c": 20.953}, "sites": [["Cd", "3a", 0, 0, 0], ["In", "3a", 0, 0, 0.4903], ["P", "3a", 0, 0, 0.1207], ["Se", "3a", 0, 0, 0.6165]], "relaxed_in": "r²SCAN+rVV10", "starting_structure": "a calculated one, made by putting other elements into a structure from the Materials Project or the Crystallography Open Database and relaxing it with the learned potential PET-OMat"}, "values": {"largest_r_pm_per_V": 3.99, "largest_n3r_pm_per_V": 91.6, "largest_n3r_over_the_permittivity_along_the_field_pm_per_V": 8.02, "of_the_largest_r": {"light_polarised": "along c", "field": "along c", "electrons_part_pm_per_V": 4.42, "ions_part_pm_per_V": -0.43, "clamped_permittivity_along_the_field": 11.4, "vibrations_that_give_most": [{"frequency_cm-1": 192, "part_pm_per_V": -0.45, "kinetic_energy": "65% on Se and 34% on In"}, {"frequency_cm-1": 298, "part_pm_per_V": 0.07, "kinetic_energy": "90% on P"}]}, "r_pm_per_V": {"r33": -3.99, "r22": 2.46, "r51": 1.9, "r13": 1.76}, "electrons_parts_pm_per_V": {"r33": -4.42, "r22": 2.84, "r51": 1.9, "r13": 1.87}, "ions_parts_pm_per_V": {"r33": 0.43, "r22": -0.39, "r51": 0.0, "r13": -0.11}, "refractive_indices_for_light_polarised": {"across c": 2.866, "along c": 2.842}}, "ground_state": {"method": "r²SCAN+rVV10", "program": "dft", "energy_above_hull_meV_per_atom": 18, "magnetic_order": "none"}, "notes_on_the_results": {"notes": ["The electrons' response keeps r²SCAN's own gap, which is about 1.0 eV on its k-mesh, though a mesh can miss the band edges. The cell is clamped, as above its acoustic resonances, so the part that a piezoelectric strain adds is left out.", "The product n³r is largest for about the same light and field as r.", "The ratio of n³r to the clamped permittivity along the field is largest for about the same light and field as r.", "The remaining notes are on the crystal's structure and ground state.", "At its size, the gap in r²SCAN+rVV10 is typically 20 to 40% too narrow, by our tests, and can be under half the real one."]}, "run_times": {"this_property": ["r²SCAN DFPT Raman tensors and χ⁽²⁾ with their ground state (4 atoms, 6×6×6 k-mesh, 10×10×10 k-mesh for the density and further k-points of its own for the field's response): 2.1 min on 16 vCPUs (AMD EPYC).", "r²SCAN+rVV10 finite-difference Γ-point phonons with their ground state (4 atoms, 242 k-points): 19 s on 16 vCPUs (AMD EPYC).", "r²SCAN DFPT permittivity and Born charges with their ground state (4 atoms, 242 k-points, 1,323-point k-mesh for the density and further k-points of its own for the field's response): 1.7 min on 4 vCPUs (AMD EPYC).", "Together these used 45 vCPU-minutes."]}}